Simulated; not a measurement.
{"formula": "K2U7O22", "space_group": "Pbam", "property": "relaxed structure and formation energy", "method": {"name": "r²SCAN", "program": "dft", "known_error": "On compounds of Pa to Cm in our tests, with or without rVV10, it missed over 50 measured formation enthalpies by 0.07 to 0.08 eV per atom and 147 volumes by 2.2% on average. Its competing phases and elements may have used any of our builds. Put on one zero, their energies agreed within 0.13 meV per atom in nine of ten, but about one magnetic run in fifty ended in another state."}, "notes": ["A learned potential took the relaxation's first steps, and DFT finished it. No distortion of lower symmetry was looked for, except any that an order of spins or orbitals brings, so the crystal may be unstable against one.", "The values with spin–orbit coupling rest on a further run, with no atom moved. All the others leave it out. With Pa to Cm we haven't tested the coupling's effect on the formation energy against measurement, and it can differ much between functionals and between programs.", "The hull is built from a list of measured and predicted phases of these elements, in the same method. Most of those were relaxed by a learned potential and then loosely by DFT, which in a few left the potential's cell as it was.", "In our tests the cohesive energies of Th to Cm missed by up to 1 eV per atom.", "A label such as U1 counts that element's sites, in the structure's order.", "The formation energy is relative to bcc K, α-U and O₂ molecules.", "Our list of phases has no other structure of this formula, so none was compared.", "Uranium has no stable isotope, so this crystal is radioactive.", "Where empty 5f levels set the gap, that in r²SCAN can be far narrower than a hybrid functional's, and we haven't tested it against measurement.", "With spin–orbit coupling a gap in r²SCAN is usually too narrow, so it needn't be nearer the real one than the gap without."], "caution": "Some of these results are doubtful; see the notes after them.", "structure": {"cell": {"a": 6.957, "b": 19.675, "c": 7.262}, "sites": [["K", "4g", 0.1905, 0.3129, 0], ["U", "2b", 0, 0, 0.5], ["U", "4g", 0.2294, 0.044, 0], ["U", "4h", 0.023, 0.7839, 0.5], ["U", "4h", 0.0532, 0.5968, 0.5], ["O", "4e", 0, 0, 0.193], ["O", "4g", 0.1095, 0.1232, 0], ["O", "4g", 0.1647, 0.461, 0], ["O", "4h", 0.0689, 0.0938, 0.5], ["O", "4h", 0.163, 0.3262, 0.5], ["O", "4h", 0.193, 0.4867, 0.5], ["O", "4h", 0.205, 0.6929, 0.5], ["O", "8i", 0.0247, 0.7803, 0.251], ["O", "8i", 0.0805, 0.5928, 0.241]], "relaxed_in": "r²SCAN", "before_relaxation": {"source": "a calculated one from the Materials Project", "space_group": "Pbam", "cell": {"a": 6.982, "b": 19.787, "c": 7.37}, "sites": [["K", "4g", 0.1788, 0.308, 0], ["U", "2b", 0, 0, 0.5], ["U", "4g", 0.2305, 0.0431, 0], ["U", "4h", 0.0282, 0.7847, 0.5], ["U", "4h", 0.0564, 0.597, 0.5], ["O", "4e", 0, 0, 0.1926], ["O", "4g", 0.1155, 0.1245, 0], ["O", "4g", 0.163, 0.4588, 0], ["O", "4h", 0.0668, 0.0947, 0.5], ["O", "4h", 0.159, 0.3264, 0.5], ["O", "4h", 0.195, 0.4867, 0.5], ["O", "4h", 0.2082, 0.6934, 0.5], ["O", "8i", 0.0313, 0.781, 0.2508], ["O", "8i", 0.085, 0.5914, 0.2423]]}}, "values": {"formation_energy_eV_per_atom": -3.173, "energy_above_hull_meV_per_atom": 9, "cohesive_energy_eV_per_atom": 6.48, "band_gap_eV": 1.72, "gap_is_direct": true, "least_direct_gap_eV": 1.72, "density_g_per_cm3": 7.0, "volume_Å3_per_atom": 16.03, "magnetic_order": "none", "formation_energy_with_spin_orbit_eV_per_atom": -3.206, "band_gap_with_spin_orbit_eV": 1.36, "least_direct_gap_with_spin_orbit_eV": 1.37, "dimensions_of_bonding": 3, "is_polar": false, "nearest_neighbours_Å": {"U–O": 1.77, "K–O": 2.77}, "neighbours": {"K": "8 O at 2.77 to 3.17 Å [2 more O at 3.65 Å]", "U1": "6 O (2 at 1.91, 2 at 2.15 and 2 at 2.23 Å, the nearest two 180° apart) [UO₆ octahedron, uneven bonds, angles 82 to 98°]", "U2": "6 O (2 at 1.77 to 1.79 and 4 at 2.29 to 2.39 Å, the nearest two 176° apart) [UO₆ octahedron, uneven bonds, angles 75 to 98°; 1 more O at 3.03 Å]", "U3 and U4": "7 O (2 at 1.81 to 1.89 and 5 at 2.13 to 2.63 Å, the nearest two 167 to 175° apart) [distorted UO₇ pentagonal bipyramid]", "O1": "3 U (1 at 2.23 and 2 at 2.29 Å)", "O2 and O3": "1 U at 1.77 to 1.79 Å and 1 K at 2.92 to 3.17 Å", "O4": "3 U (1 at 1.91, 1 at 2.49 and 1 at 2.63 Å)", "O5": "3 U (1 at 2.13, 1 at 2.34 and 1 at 2.52 Å)", "O6": "3 U (1 at 2.15, 1 at 2.37 and 1 at 2.38 Å)", "O7": "3 U (1 at 2.16, 1 at 2.19 and 1 at 2.26 Å)", "O8": "1 U at 1.81 Å and 2 K at 2.77 and 2.99 Å", "O9": "2 U at 1.89 and 2.39 Å (143° apart) and 1 K at 3.17 Å"}, "shortest_distances_of_other_pairs_Å": {"U–U": 3.63}, "lowest_mixture_of_other_formulas": [{"formula": "UO3", "space_group": "I4/mmm", "share_of_atoms": 0.645, "formation_energy_eV_per_atom": -3.24, "structure_is_from": "our own calculations"}, {"formula": "K2U2O7", "space_group": "P2_1", "share_of_atoms": 0.355, "formation_energy_eV_per_atom": -3.075, "structure_is_from": "the Materials Project"}], "energy_above_that_mixture_meV_per_atom": 9}, "measured": ["Measured: volume 15.79 Å³/atom (diffraction)."], "notes_on_the_results": {"notes": ["Through its 6 to 7 O, each U shares edges with 1 to 4 U, and corners with 2 to 8 U. That count leaves out K.", "The relaxed crystal is itself among the listed phases, one from the Materials Project, and the Materials Project or the COD lists a sample in its space group.", "No moments survive from a start with parallel spins.", "The band gap is direct, at the zone-boundary point k = (0, 0, 0.5). The conduction bands are as low at the zone-boundary point k = (0.5, 0.5, 0.5), to within 0.01 eV. Here k is in the reciprocal axes of the conventional cell.", "Its band edges weren't searched for again with spin–orbit coupling, so its gap with that may be too wide."]}, "run_times": {"relaxation_and_ground_state": ["The learned potential PET-OMat, first guess at the structure, which DFT may not use (62 atoms): 17 s on 4 vCPUs (AMD EPYC).", "r²SCAN single point, 2 runs (62 atoms): 23 s (12 k-points, spin-polarised) and 54 s (36 k-points) on 16 vCPUs.", "r²SCAN single point (62 atoms, 9 k-points): 58 s on 4 vCPUs (Intel Xeon).", "r²SCAN relaxation (62 atoms, 12 k-points, 8 steps): 2.5 min on 16 vCPUs (AMD EPYC).", "r²SCAN single point with band energies, 2 runs (62 atoms, 12 k-points): 35 s (bands at 33 k-points) and 46 s (bands at 34 k-points) on 16 vCPUs (AMD EPYC).", "r²SCAN+SOC single point with band energies (62 atoms, 9 k-points, bands at 13 k-points): 69 s on 16 vCPUs (AMD EPYC).", "Together these used 1.8 vCPU-hours."]}}